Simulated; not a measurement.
{"case": "O as an interstitial at the interface of ZrSi₂(010) on Si(001)", "method": "The results below are calculated by density functional theory, and not measured. Each follows the name of its functional. The learned potential PET-MAD relaxed 202 starting structures. From its lowest, the roomiest holes and displacements of the best, r²SCAN in our DFT code (PAW, 500 eV, Gaussian smearing of 0.1 eV) relaxed 30 to 0.02 eV/Å on a shifted 3×3 k-mesh, and gave the listed sites' values on 6×6. The slab has a dipole correction. Its two ends are held, at the distance that PET-MAD's relaxation or else the clean cell gave, unless r²SCAN's stress across it was over 0.3 GPa and so reset that. HSE06, also in our DFT code, ran on the whole cell at r²SCAN's structures. Its value is its difference from r²SCAN on 4×4, added to r²SCAN's. Taking that on 3×3 instead moves the energies and shifts that are given by up to 0.01 eV. For 3 of HSE06's sites our DFT code warned that a state with a gap or unpaired electrons might lie lower, which wasn't pursued. Band edges are the bulk crystal's in the same functional, placed in the cell by the potential at its atoms. For the lower density, only each region's lowest site, and any undistorted rival of a distorted one, were relaxed again by r²SCAN in a wider cell, with spin where they had it and values on 2×2. The meshes leave a change of under about 0.03 eV between the densities unresolved. A site has spin only where a moment is given. Nothing has spin–orbit coupling.", "check_against_measurements": "This method failed its check against measurements: r²SCAN missed 14 segregation and partition energies at silicides and germanides by 0.46 eV (root mean square), against 0.28 eV for guessing zero, though nearly all of those rest on one study each and about half weren't at equilibrium. Its shifts at the lowest site missed 22 measured changes in the effective barrier, mostly at unknown densities of dopant, by 0.26 eV, against 0.29 eV for guessing no change, and had the right sign for only 11 of the 15 that were 0.1 eV or more. No measurement tested the segregation energy from the semiconductor's interior, which site is lowest, the barriers themselves, or any value in HSE06 or at the lower density.", "numerical_checks": "In 24 cases at contacts, r²SCAN single points in VASP came within 0.08 eV of our DFT code's for one segregation energy each and any shift, and a finer k-mesh moved those by up to 0.04 eV. A longer search found no lower site for that energy but for a form of Se in Si that only a dense sheet can take. A slab thinner by a fifth moved four dopants' energies at one contact by up to 0.07 eV from the semiconductor's interior and 0.13 eV from the metal's.", "limits": "This is one ordered interface at 0 K, with one dopant atom in each cell. It has no steps, dislocations, vacancies, clusters or second phases, which can dominate a real sample, and nothing tests whether so much of the dopant would dissolve.", "interface": "Calculated figures here are r²SCAN's, unless another method is named. ZrSi₂ (C49, space group Cmcm, with a = 3.69, b = 14.86 and c = 3.67 Å before straining) is laid with its (010) face on Si(001), and its [1 0 0] direction along the semiconductor's [1 1 0]. The semiconductor has r²SCAN's own lattice, and the contact is strained to fit it, by +4.4% along that direction and +5.0% across it. That leaves it under a mean tension of 7.8 GPa, which a relaxed film lacks. That stress lowers a dopant's energy inside the contact by about 0.24 eV for each 5 Å³ that it adds, and does the opposite for one that shrinks the crystal. This orientation was picked because it fits a small cell, and needn't be the one in which a real film grows. The Si ends in a plane of 4 Si, with 2 bonds between those atoms. The next plane has 4 Zr, and the one over it 4 Si. The bonds from the semiconductor to the contact, up to 1.2 times the sum of the covalent radii, are 12 Si–Zr of 2.77 to 3.00 Å. The slab has 30 Å of the semiconductor under 15 Å of the contact. The contact's far face is held on the strained crystal's sites, and is bare. Hydrogen closes every bond of the semiconductor's far face. The learned potential PET-MAD searched over where each crystal ends and how the two lie, with single atoms of Zr and Si added or removed, and r²SCAN relaxed 10 of its lowest structures. The lowest of those was taken. Short anneals with that potential then found no lower arrangement of the same atoms. The search may have missed a lower structure, and kept only abrupt ones, so any mixing or further reaction of the two crystals is left out. The structure wasn't compared with a measured one.", "definitions": "The segregation energy is that of the cell with O on the lowest site found at the interface, less that with it on the lowest found in one side's interior, both as an interstitial. It is negative where the dopant prefers the interface, which reaches from about 2.9 Å under the boundary to 4.7 Å over it. The boundary is the height at which Si, below, meets ZrSi₂. The energies in sites count from that lowest site at the interface. Every cell is neutral and has one dopant, so in an interior too the dopants form a sheet. Its carriers can pass to the other side, 1 to 2 nm away, so that reference isn't a bulk crystal's at a set Fermi level. The shift is the doped cell's barrier for electrons less the clean cell's, from the electrostatic potential at the deep atoms of each side, so that it includes any band bending in the first 1 to 2 nm. The barrier for holes changes by as much the other way. A barrier lies between the Fermi level and a band edge of bulk Si, and is negative where the Fermi level is in that band. O was also tried in place of Si or Zr, with DFT only where the potential put that near the lowest. Sites that replace different atoms are compared at the chemical potentials that the crystals Si and ZrSi₂ set.", "warnings": ["In r²SCAN the fit leaves ZrSi₂ under a mean tension of 7.8 GPa, which can move a misfitting dopant's energy there by tenths of an eV from a relaxed film's."], "dopant_density_in_1e14_per_cm2": 1.69, "segregation_energy_eV": {"from the interior of Si": {"r2SCAN": -0.22, "HSE06": -0.17}, "from the interior of ZrSi₂": {"r2SCAN": -0.93, "HSE06": -1.0}}, "electron_barrier_shift_eV": {"r2SCAN": -0.05, "HSE06": -0.07}, "lowest_site_at_the_interface": {"relaxed_in": "r2SCAN", "place": "the interface", "sort": "as an interstitial", "height_over_the_boundary_A": -1.2, "neighbours": "2 Si at 1.68 Å and 1 Zr at 2.24 Å"}, "partition_energy_eV": {"inside ZrSi₂ less inside Si": {"r2SCAN": 0.71, "HSE06": 0.83}}, "barriers_eV": {"r2SCAN": {"clean": {"for electrons": 0.24, "for holes": 0.54}, "doped": {"for electrons": 0.19, "for holes": 0.59}}, "HSE06": {"clean": {"for electrons": 0.38, "for holes": 0.77}, "doped": {"for electrons": 0.31, "for holes": 0.84}}}, "at_a_lower_density_in_r2SCAN": {"dopant_density_in_1e14_per_cm2": 0.42, "segregation_energy_eV": {"from the interior of Si": -0.18, "from the interior of ZrSi₂": -0.92}, "electron_barrier_shift_eV": -0.01, "neighbours_at_the_interface": "2 Si at 1.68 to 1.69 Å and 1 Zr at 2.24 Å"}, "sites": [{"relaxed_in": "r2SCAN", "place": "the interior of Si", "sort": "as an interstitial", "height_over_the_boundary_A": -16.9, "neighbours": "2 Si at 1.62 to 1.63 Å", "counts_as_the_interface": false, "energy_eV": {"r2SCAN": 0.22, "HSE06": 0.17}}, {"relaxed_in": "r2SCAN", "place": "the interior of Si", "sort": "as an interstitial", "height_over_the_boundary_A": -16.1, "neighbours": "2 Si at 1.62 to 1.63 Å", "counts_as_the_interface": false, "energy_eV": {"r2SCAN": 0.22}}, {"relaxed_in": "r2SCAN", "place": "the interface", "sort": "as an interstitial", "height_over_the_boundary_A": -2.7, "neighbours": "2 Si at 1.63 to 1.64 Å", "counts_as_the_interface": true, "energy_eV": {"r2SCAN": 0.17}, "electron_barrier_shift_eV": {"r2SCAN": 0.01}}, {"relaxed_in": "r2SCAN", "place": "the interface", "sort": "as an interstitial", "height_over_the_boundary_A": -1.7, "neighbours": "2 Si at 1.65 Å", "counts_as_the_interface": true, "energy_eV": {"r2SCAN": 0.3}, "electron_barrier_shift_eV": {"r2SCAN": 0.05}}, {"relaxed_in": "r2SCAN", "place": "the interface", "sort": "as an interstitial", "height_over_the_boundary_A": -1.2, "neighbours": "2 Si at 1.68 Å and 1 Zr at 2.24 Å", "counts_as_the_interface": true, "energy_eV": {"r2SCAN": 0.0, "HSE06": 0.0}, "electron_barrier_shift_eV": {"r2SCAN": -0.05, "HSE06": -0.07}}, {"relaxed_in": "r2SCAN", "place": "the interface", "sort": "as an interstitial", "height_over_the_boundary_A": -0.1, "neighbours": "1 Si at 1.69 Å and 2 Zr at 2.24 Å", "counts_as_the_interface": true, "energy_eV": {"r2SCAN": 0.23}, "electron_barrier_shift_eV": {"r2SCAN": 0.06}}, {"relaxed_in": "r2SCAN", "place": "the interior of ZrSi₂", "sort": "as an interstitial", "height_over_the_boundary_A": 6.1, "neighbours": "2 Si at 1.70 to 1.71 Å and 1 Zr at 2.17 Å", "counts_as_the_interface": false, "energy_eV": {"r2SCAN": 0.98}}, {"relaxed_in": "r2SCAN", "place": "the interior of ZrSi₂", "sort": "as an interstitial", "height_over_the_boundary_A": 12.8, "neighbours": "2 Si at 1.71 to 1.72 Å and 2 Zr at 2.28 to 2.68 Å", "counts_as_the_interface": false, "energy_eV": {"r2SCAN": 0.93, "HSE06": 1.0}}], "change_in_an_electrons_potential_energy": {"about": "In r²SCAN, with the dopant on that lowest site: the median over the other atoms in slices of 4 Å, against the deep atoms of Si.", "height_over_the_boundary_A": [-29, -26, -23, -19, -14, -10, -6, -2, 2, 6, 10, 14], "eV": [0.0, 0.0, 0.0, 0.0, 0.0, 0.0, -0.01, 0.02, 0.05, 0.05, 0.05, 0.05]}, "structures": {"about": "Cartesian positions in Å, both relaxed in r²SCAN. The doped one has the lowest site at the interface, and began from PET-MAD's relaxed structure. Atoms count from 1.", "cell": [[7.6993, 0.0, 0.0], [0.0, 7.6993, 0.0], [0.0, 0.0, 60.8054]], "boundary_z": 38.57, "held_atoms": [1, 2, 9, 10, 17, 18, 25, 26, 33, 34, 35, 36, 37, 38, 39, 40, 128, 129, 136, 137, 144, 145, 152, 153], "clean": ["Si 1.608 5.773 7.873", "Si 1.956 7.698 9.158", "Si 3.877 3.849 10.517", "Si 3.840 5.773 11.877", "Si 5.765 1.923 13.238", "Si 5.768 3.848 14.598", "Si 7.693 7.697 15.959", "Si 7.693 1.923 17.320", "Si 1.609 1.923 7.872", "Si 1.956 3.848 9.158", "Si 3.877 7.698 10.517", "Si 3.840 1.924 11.877", "Si 5.765 5.773 13.238", "Si 5.768 7.697 14.598", "Si 7.693 3.848 15.959", "Si 7.693 5.772 17.321", "Si 5.459 5.773 7.872", "Si 5.806 7.698 9.158", "Si 0.027 3.849 10.517", "Si 7.690 5.773 11.877", "Si 1.916 1.923 13.238", "Si 1.918 3.848 14.598", "Si 3.843 7.697 15.959", "Si 3.843 1.923 17.321", "Si 5.458 1.924 7.873", "Si 5.806 3.848 9.158", "Si 0.027 7.698 10.517", "Si 7.690 1.924 11.877", "Si 1.916 5.773 13.238", "Si 1.918 7.697 14.598", "Si 3.843 3.847 15.959", "Si 3.843 5.772 17.320", "H 0.135 5.773 7.671", "H 2.174 5.774 6.500", "H 2.177 1.924 6.500", "H 0.136 1.924 7.668", "H 6.028 5.773 6.500", "H 3.986 5.773 7.667", "H 3.985 1.924 7.669", "H 6.026 1.924 6.500", "Si 1.919 5.772 18.682", "Si 1.919 7.697 20.043", "Si 3.844 3.847 21.404", "Si 3.844 5.772 22.765", "Si 5.770 1.922 24.127", "Si 5.769 3.847 25.488", "Si 7.693 7.694 26.850", "Si 7.693 1.922 28.205", "Si 1.926 5.772 29.571", "Si 1.919 7.696 30.932", "Si 3.844 3.822 32.292", "Si 1.918 1.923 18.682", "Si 1.919 3.847 20.043", "Si 3.844 7.697 21.404", "Si 3.844 1.923 22.767", "Si 5.768 5.772 24.127", "Si 5.769 7.697 25.488", "Si 7.693 3.850 26.849", "Si 7.693 5.772 28.217", "Si 1.912 1.922 29.572", "Si 1.919 3.847 30.932", "Si 3.844 0.021 32.293", "Si 5.768 5.772 18.682", "Si 5.768 7.697 20.043", "Si 7.693 3.848 21.404", "Si 7.693 5.772 22.767", "Si 1.918 1.922 24.127", "Si 1.919 3.847 25.488", "Si 3.844 7.700 26.849", "Si 3.844 1.922 28.217", "Si 5.762 5.772 29.572", "Si 5.769 7.696 30.932", "Si 7.694 3.871 32.293", "Si 5.768 1.923 18.682", "Si 5.768 3.848 20.043", "Si 7.693 7.697 21.404", "Si 7.693 1.923 22.765", "Si 1.920 5.772 24.127", "Si 1.919 7.697 25.488", "Si 3.844 3.844 26.850", "Si 3.844 5.772 28.205", "Si 5.776 1.922 29.571", "Si 5.769 3.847 30.932", "Si 7.694 7.672 32.292", "Si 3.846 5.771 33.603", "Si 5.832 1.922 35.013", "Si 5.769 3.846 36.374", "Si 7.694 6.934 37.531", "Si 3.845 1.922 33.701", "Si 5.709 5.771 35.013", "Si 5.768 7.696 36.374", "Si 7.694 4.610 37.532", "Zr 1.920 3.845 39.361", "Si 7.693 1.921 39.808", "Zr 7.693 7.694 42.232", "Si 1.890 1.920 41.453", "Si 7.692 1.920 44.322", "Si 1.919 7.695 44.311", "Zr 1.919 7.695 39.361", "Zr 7.693 3.845 42.232", "Si 1.948 5.770 41.453", "Si 7.692 5.770 44.314", "Si 1.918 3.845 44.311", "Si 7.694 5.770 39.954", "Si 7.695 1.922 33.603", "Si 1.982 5.771 35.013", "Si 1.919 7.696 36.374", "Si 3.844 3.084 37.531", "Si 7.695 5.771 33.701", "Si 1.859 1.922 35.013", "Si 1.919 3.847 36.374", "Si 3.844 0.760 37.532", "Zr 5.769 7.695 39.361", "Si 3.844 5.770 39.808", "Zr 3.843 3.845 42.232", "Si 5.739 5.770 41.453", "Si 3.843 5.770 44.322", "Si 5.768 3.846 44.311", "Zr 5.769 3.845 39.361", "Zr 3.843 7.695 42.232", "Si 5.797 1.920 41.453", "Si 3.843 1.920 44.314", "Si 5.768 7.695 44.311", "Si 3.844 1.920 39.954", "Zr 5.767 1.920 46.422", "Si 3.842 7.695 47.153", "Zr 3.842 5.769 49.407", "Zr 5.765 7.694 53.574", "Si 3.841 5.769 54.305", "Si 5.767 7.694 48.698", "Si 3.841 7.695 51.519", "Si 5.766 5.769 51.524", "Zr 5.768 5.770 46.422", "Si 3.842 3.845 47.153", "Zr 3.842 1.920 49.408", "Zr 5.765 3.844 53.574", "Si 3.841 1.919 54.305", "Si 5.767 3.844 48.699", "Si 3.841 3.843 51.519", "Si 5.768 1.919 51.524", "Zr 1.918 1.920 46.422", "Si 7.692 7.694 47.153", "Zr 7.692 5.769 49.408", "Zr 1.916 7.694 53.574", "Si 7.690 5.769 54.305", "Si 1.917 7.694 48.699", "Si 7.690 7.693 51.519", "Si 1.918 5.769 51.524", "Zr 1.917 5.770 46.422", "Si 7.692 3.845 47.153", "Zr 7.692 1.920 49.407", "Zr 1.916 3.844 53.574", "Si 7.690 1.919 54.305", "Si 1.917 3.844 48.698", "Si 7.690 3.845 51.519", "Si 1.916 1.919 51.524"], "doped": ["Si 1.608 5.773 7.648", "Si 1.956 7.698 8.933", "Si 3.876 3.846 10.295", "Si 3.837 5.771 11.656", "Si 5.761 1.920 13.019", "Si 5.762 3.844 14.382", "Si 7.686 7.692 15.745", "Si 7.684 1.917 17.109", "Si 1.609 1.923 7.647", "Si 1.956 3.848 8.933", "Si 3.876 7.696 10.295", "Si 3.837 1.921 11.656", "Si 5.761 5.769 13.019", "Si 5.762 7.694 14.382", "Si 7.686 3.842 15.746", "Si 7.684 5.767 17.109", "Si 5.459 5.773 7.647", "Si 5.806 7.698 8.933", "Si 0.026 3.846 10.295", "Si 7.687 5.771 11.657", "Si 1.912 1.920 13.019", "Si 1.912 3.844 14.382", "Si 3.837 7.692 15.746", "Si 3.835 1.917 17.109", "Si 5.458 1.924 7.648", "Si 5.806 3.848 8.933", "Si 0.026 7.696 10.295", "Si 7.687 1.921 11.657", "Si 1.912 5.769 13.019", "Si 1.912 7.694 14.382", "Si 3.837 3.842 15.746", "Si 3.835 5.767 17.109", "H 0.135 5.773 7.446", "H 2.174 5.774 6.275", "H 2.177 1.924 6.275", "H 0.136 1.924 7.443", "H 6.028 5.773 6.275", "H 3.986 5.773 7.442", "H 3.985 1.924 7.444", "H 6.026 1.924 6.275", "Si 1.909 5.765 18.472", "Si 1.907 7.689 19.836", "Si 3.831 3.838 21.198", "Si 3.829 5.762 22.562", "Si 5.754 1.912 23.923", "Si 5.751 3.834 25.289", "Si 7.673 7.681 26.648", "Si 7.672 1.905 28.010", "Si 1.902 5.764 29.366", "Si 1.896 7.677 30.743", "Si 3.801 3.806 32.083", "Si 1.909 1.915 18.472", "Si 1.907 3.840 19.835", "Si 3.831 7.688 21.199", "Si 3.829 1.913 22.562", "Si 5.752 5.760 23.925", "Si 5.751 7.686 25.284", "Si 7.674 3.834 26.653", "Si 7.668 5.760 28.017", "Si 1.891 1.903 29.376", "Si 1.891 3.839 30.718", "Si 3.817 -0.006 32.108", "Si 5.759 5.765 18.473", "Si 5.757 7.689 19.837", "Si 7.682 3.839 21.199", "Si 7.680 5.762 22.565", "Si 1.904 1.911 23.927", "Si 1.903 3.834 25.293", "Si 3.830 7.688 26.653", "Si 3.830 1.907 28.028", "Si 5.743 5.755 29.385", "Si 5.753 7.675 30.756", "Si 7.689 3.864 32.106", "Si 5.759 1.915 18.473", "Si 5.757 3.840 19.836", "Si 7.682 7.687 21.200", "Si 7.680 1.913 22.562", "Si 1.906 5.760 23.929", "Si 1.903 7.685 25.291", "Si 3.829 3.830 26.657", "Si 3.828 5.761 28.010", "Si 5.761 1.903 29.390", "Si 5.751 3.830 30.752", "Si 7.680 7.654 32.123", "Si 3.819 5.736 33.415", "Si 5.770 1.940 34.759", "Si 5.727 3.811 36.216", "Si 7.969 6.658 37.579", "Si 3.773 1.911 33.494", "Si 5.693 5.716 34.817", "Si 5.507 7.709 36.033", "Si 7.684 4.392 37.395", "Zr 1.948 3.862 39.313", "Si 7.736 1.928 39.859", "Zr 7.687 7.693 42.212", "Si 1.910 1.929 41.461", "Si 7.699 1.935 44.311", "Si 1.920 7.703 44.296", "Zr 1.989 7.709 39.361", "Zr 7.700 3.851 42.216", "Si 1.961 5.782 41.421", "Si 7.696 5.777 44.310", "Si 1.921 3.855 44.300", "Si 7.726 5.802 39.943", "Si 7.679 1.918 33.418", "Si 1.988 5.726 34.880", "Si 1.950 7.653 36.251", "Si 3.866 3.049 37.474", "Si 7.704 5.751 33.541", "Si 1.821 1.876 34.872", "Si 1.948 3.791 36.245", "Si 3.807 0.723 37.431", "Zr 5.807 7.718 39.336", "Si 3.891 5.781 39.776", "Zr 3.847 3.855 42.209", "Si 5.754 5.783 41.435", "Si 3.851 5.771 44.311", "Si 5.773 3.856 44.301", "Zr 5.800 3.863 39.330", "Zr 3.842 7.701 42.216", "Si 5.798 1.934 41.461", "Si 3.846 1.926 44.303", "Si 5.769 7.697 44.300", "Si 3.875 1.960 39.936", "Zr 5.774 1.926 46.409", "Si 3.848 7.702 47.148", "Zr 3.844 5.773 49.402", "Zr 5.765 7.694 53.574", "Si 3.841 5.769 54.305", "Si 5.771 7.699 48.693", "Si 3.840 7.699 51.517", "Si 5.767 5.770 51.522", "Zr 5.774 5.775 46.413", "Si 3.847 3.850 47.147", "Zr 3.845 1.924 49.403", "Zr 5.765 3.844 53.574", "Si 3.841 1.919 54.305", "Si 5.770 3.849 48.693", "Si 3.841 3.847 51.518", "Si 5.769 1.921 51.523", "Zr 1.925 1.926 46.410", "Si 7.698 7.701 47.149", "Zr 7.695 5.773 49.403", "Zr 1.916 7.694 53.574", "Si 7.690 5.769 54.305", "Si 1.921 7.700 48.694", "Si 7.690 7.696 51.517", "Si 1.920 5.770 51.523", "Zr 1.923 5.777 46.411", "Si 7.697 3.850 47.148", "Zr 7.695 1.926 49.403", "Zr 1.916 3.844 53.574", "Si 7.690 1.919 54.305", "Si 1.920 3.850 48.693", "Si 7.690 3.849 51.517", "Si 1.919 1.920 51.523", "O 6.657 7.665 37.263"]}, "run_times": ["r²SCAN relaxation in our DFT code, 37 runs (156 to 157 atoms): 128 to 592 s each on 16 vCPUs (AMD EPYC, Intel Xeon).", "search of the dopant's sites with the learned potential PET-MAD (156 atoms): 549 s on 16 vCPUs (Intel Xeon).", "r²SCAN single point in our DFT code, 21 runs (2 to 157 atoms): 3 to 424 s each on 16 vCPUs (AMD EPYC).", "HSE06 single point in our DFT code, 8 runs (156 to 157 atoms): 218 to 433 s each on 32 vCPUs (AMD EPYC).", "r²SCAN relaxation in our DFT code, 4 runs (624 to 625 atoms): 910 to 1,652 s each on 60 vCPUs (AMD EPYC, Intel Xeon).", "run in our DFT code that needed a larger machine, 3 runs (625 atoms): 673 to 1,997 s each on 60 vCPUs (AMD EPYC, Intel Xeon).", "r²SCAN single point in our DFT code, 4 runs (624 to 625 atoms): 408 to 682 s each on 32 vCPUs (AMD EPYC).", "r²SCAN band edges of a bulk crystal in our DFT code, 2 runs (2 atoms): 5 s each on 16 vCPUs (AMD EPYC).", "HSE06 band edges of a bulk crystal in our DFT code (2 atoms): 7 s on 16 vCPUs (AMD EPYC)."]}